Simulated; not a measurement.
{"formula": "CaAlSiN3", "space_group": "P2_1", "property": "Seebeck coefficient against doping and temperature", "of": {"carriers": "holes"}, "method": {"name": "Boltzmann equation at a constant relaxation time, on HSE06's bands with spin–orbit coupling, as our own script fitted them to its levels and r²SCAN's", "program": "The DFT code and BoltzTraP2 26.3.1", "known_error": "In our only tests with gaps over 1 eV in r²SCAN, on three oxides and TiCoSb, whose gaps reach 2.2 eV, it fell short of all 14 measured coefficients, typically by a third."}, "notes": ["BoltzTraP2 interpolated the bands from 299 k-points that symmetry leaves distinct, and misses further points near the edges by about 1 meV.", "Each mass is that of one parabolic band with as many holes and the same conductivity or Seebeck coefficient.", "The values without an axis are for grains of all orientations side by side. In so low a symmetry the axes are the conductivity's principal ones, which are found anew at each doping and temperature.", "While one sign of carrier conducts, the coefficient depends on how the relaxation time changes with energy, and not on its length. The second set of values has scattering in proportion to the density of states, which in doped crystals missed measurements by more, nearly always falling short, and sometimes had the wrong sign.", "Doping only moves the Fermi level in the static crystal's bands, which is crude at 10²¹ per cm³. Phonon drag and polarons are left out, and whether the crystal can be so doped or so heated isn't calculated.", "The remaining notes are on the crystal's structure and ground state.", "The gap in r²SCAN is typically 20 to 30% too narrow, by our tests."], "caution": "Some of these results are doubtful; see the notes after them.", "structure": {"cell": {"a": 5.648, "b": 5.043, "c": 5.662, "beta": 119.6}, "sites": [["Ca", "2a", 0.1905, 0, 0.0059], ["Al", "2a", 0.1683, 0.4686, 0.6528], ["Si", "2a", 0.4833, 0.9722, 0.6499], ["N", "2a", 0.1739, 0.1059, 0.5836], ["N", "2a", 0.2604, 0.5061, 0.0166], ["N", "2a", 0.4213, 0.6305, 0.5672]], "relaxed_in": "r²SCAN", "starting_structure": "a guess, made by putting other elements into another crystal's structure, and relaxing or resizing it with learned potentials"}, "values": {"net_doping_per_cm3": [1e+18, 1e+19, 1e+20, 1e+21], "seebeck_coefficient_microvolt_per_K": {"300 K": [643, 445, 251, 86], "600 K": [726, 528, 331, 146], "900 K": [775, 576, 379, 188]}, "seebeck_coefficient_with_scattering_by_density_of_states_microvolt_per_K": {"300 K": [592, 395, 207, 60], "600 K": [680, 482, 286, 103], "900 K": [726, 528, 330, 139]}, "seebeck_coefficient_by_axis_microvolt_per_K": {"best conducting": {"300 K": [647, 448, 254, 82], "600 K": [719, 520, 323, 132], "900 K": [759, 561, 363, 169]}, "second": {"300 K": [639, 441, 248, 89], "600 K": [730, 532, 335, 182], "900 K": [813, 615, 418, 229]}, "third": {"300 K": [633, 436, 245, 102], "600 K": [749, 551, 356, 153], "900 K": [781, 582, 385, 194]}}, "conductivity_over_relaxation_time_1e18_per_ohm_m_s": {"300 K": [0.014, 0.14, 1.4, 12], "600 K": [0.012, 0.12, 1.2, 11], "900 K": [0.011, 0.11, 1.1, 9.8]}, "conductivity_over_relaxation_time_by_axis_1e18_per_ohm_m_s": {"best conducting": {"300 K": [0.026, 0.26, 2.6, 23], "600 K": [0.023, 0.23, 2.2, 20], "900 K": [0.019, 0.19, 1.9, 17]}, "second": {"300 K": [0.0081, 0.08, 0.78, 6.9], "600 K": [0.0071, 0.071, 0.7, 6.8], "900 K": [0.0069, 0.069, 0.69, 7.0]}, "third": {"300 K": [0.0074, 0.073, 0.7, 6.3], "600 K": [0.0068, 0.068, 0.67, 6.5], "900 K": [0.0063, 0.063, 0.63, 5.9]}}, "fermi_level_below_the_valence_band_top_eV": {"300 K": [-0.13, -0.07, -0.01, 0.1], "600 K": [-0.32, -0.2, -0.07, 0.08], "900 K": [-0.52, -0.35, -0.16, 0.04]}, "conductivity_mass_in_electron_masses": {"300 K": [2.0, 2.0, 2.1, 2.3], "600 K": [2.3, 2.3, 2.3, 2.5], "900 K": [2.6, 2.6, 2.7, 2.9]}, "seebeck_mass_in_electron_masses": {"300 K": [3.2, 3.2, 3.2, 3.0], "600 K": [3.0, 3.0, 3.0, 2.9], "900 K": [2.9, 2.9, 2.9, 2.9]}, "highest_power_factor_over_relaxation_time_1e10_W_per_m_K2_s": {"300 K": 11, "600 K": 24, "900 K": 35}, "doping_at_that_power_factor_per_cm3": {"300 K": 4e+20, "600 K": 8e+20, "900 K": 1e+21}, "seebeck_coefficient_at_that_power_factor_microvolt_per_K": {"300 K": 148, "600 K": 160, "900 K": 188}, "gap_of_these_bands_eV": 4.74}, "ground_state": {"method": "r²SCAN", "program": "dft", "energy_above_hull_meV_per_atom": 0, "magnetic_order": "none"}, "notes_on_the_results": {"notes": ["The bands are r²SCAN's, corrected by a fit to HSE06's own levels at 64 k-points. Near the edges the fit misses a point that is left out of it by about 2 meV, on average.", "The bands have a gap of 4.74 eV, against a gap of 3.83 eV in r²SCAN with spin–orbit coupling.", "Within 0.3 eV of their top, the valence bands have maxima at a point near k = (0, 0.18, 0) (2 valleys). Here k is in the reciprocal axes of the conventional cell. Valleys with a barrier of under 15 meV between them count as one.", "The highest power factor is sought among the dopings of 10¹⁷ to 10²¹ per cm³ that give the coefficient the carriers' own sign, and leave the Fermi level within 0.5 eV of the gap. At 900 K it is still rising at one of those limits."]}, "run_times": {"this_property": ["r²SCAN+SOC single point with band energies, 6 runs (12 atoms, 64 k-points): from 10 s (bands at 16 k-points) to 34 s (bands at 183 k-points) on 16 vCPUs (AMD EPYC), summing to 1.7 min.", "Gaussian-process model of a hybrid's correction to the bands, 3 runs: 2 to 4 s each on 4 vCPUs (AMD EPYC), summing to 9 s.", "HSE06+SOC single point with band energies, 2 runs (12 atoms, 36 k-points, light settings): 80 s (bands at 28 k-points) and 82 s (bands at 20 k-points) on 16 vCPUs (AMD EPYC).", "BoltzTraP2, band interpolation and Boltzmann transport (12 atoms, 18 bands, 299 irreducible k-points): 11 s on 4 vCPUs (AMD EPYC).", "BoltzTraP2, band interpolation and search for valleys (12 atoms, 18 bands, 299 irreducible k-points): 4 s on 4 vCPUs (AMD EPYC).", "Together these used 71 vCPU-minutes."]}}